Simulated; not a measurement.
{"formula": "GeO2", "space_group": "P3_121", "property": "a dopant's or impurity's charge states, levels and formation energy", "of": {"defect": "interstitial Ti"}, "series": ["Guests between the atoms in GeO2 (P3_121)", "Ti between the atoms in different crystals"], "results": {"r²SCAN": {"method": {"name": "r²SCAN supercell at one k-point, searched from several starting structures in PBEsol, with more supplied afterwards, corrected for its size, and set against HSE06's band edges, with the energies of the states that are stable or nearly so from a larger supercell of 162 atoms", "program": "VASP 6.6.1 for the supercells and the alignment of the band edges, and our DFT code for the host's permittivities, gap in HSE06 and competing phases, with our own scripts for the search, the relaxations and the size correction", "known_error": "As it's run here, against 10 measured levels of interstitials (all in Si or Ge), this method was 0.08 eV off on average, or 7% of the gap (18% at worst), where guessing mid-gap is 27% off. Any that it didn't find in the gap (2) count as at its edge. That passed our mark. The tests of the method as it's run here weren't blind: the calculation, and our rules for which values count, were refined after results on those cases had been seen, though nothing was fitted to them. Formation energies were checked only for 8 interstitial 3d metals in Si, and were 0.43 eV (16%) from measured ones on average, and mostly too low.", "formation_energies": "They are VASP's, all raised by 0.01 eV, which is our DFT code's difference from it on single points at a charge of +2, each with its own elements. That is because VASP's PAW files here are lighter. At a charge of 0 the shifted energy still lies about 0.14 eV below our DFT code's."}, "values": {"host_band_gap_in_HSE06_eV": 5.49, "stable_charges": [4, 2, 1, 0], "further_charges_may_be_stable": true, "transition_levels": [{"charges": "+4/+2", "above_valence_band_eV": 1.79, "below_conduction_band_eV": 3.69}, {"charges": "+2/+1", "above_valence_band_eV": 3.81, "below_conduction_band_eV": 1.68}, {"charges": "+1/0", "above_valence_band_eV": 3.81, "below_conduction_band_eV": 1.67}], "formation_energy_with_fermi_level_at_valence_band_top_eV": {"+4": -8.03, "+3": -5.93, "+2": -4.44, "+1": -0.63, "0": 3.18}, "formation_energy_with_fermi_level_in_mid_gap_eV": 1.05, "growth_for_these_energies": {"favours_the_defect": "most", "chemical_potentials_from_elements_at_0_K_eV": {"Ti": -4.72}, "in_equilibrium_with": ["elemental Ge", "solid TiO₂ from the Materials Project"]}, "unpaired_electrons": {"+4": 0, "+2": 0, "+1": 1, "0": 0}}, "bader_charges": {"method": "Bader's partition of r²SCAN's density in our DFT code, on VASP's structures and spins, in units of e. They are usually much smaller than formal charges.", "by_the_cell's_charge": {"+4": {"guest": 2.34, "nearest_neighbours": [{"element": "O", "count": 3, "mean_charge": -1.15, "in_the_perfect_crystal": -1.27}]}, "+2": {"guest": 2.3, "nearest_neighbours": [{"element": "O", "count": 4, "mean_charge": -1.21, "in_the_perfect_crystal": -1.27}]}, "+1": {"guest": 2.01, "nearest_neighbours": [{"element": "O", "count": 4, "mean_charge": -1.27, "in_the_perfect_crystal": -1.27}]}, "0": {"guest": 2.31, "nearest_neighbours": [{"element": "O", "count": 5, "mean_charge": -1.24, "in_the_perfect_crystal": -1.27}]}}}, "second_code": {"method": "Our DFT code repeated the stable states in r²SCAN as single points on VASP's structures and spins, with its own PAW files and its own energies of the elements. It then searched each for a lower electronic state, with the spin free and the atoms held. The structures, the band edges, any change in a larger supercell and any hydrogen-like estimate are taken from the first calculation, so those aren't checked.", "levels_above_valence_band": {"(+4/+2)": {"VASP_eV": 1.79, "dft_eV": 1.81, "difference_as_percent_of_the_gap": 0.3}, "(+2/+1)": {"VASP_eV": 3.81, "dft_eV": 3.74, "difference_as_percent_of_the_gap": -1.1}, "(+1/0)": {"VASP_eV": 3.81, "dft_eV": 4.01, "difference_as_percent_of_the_gap": 3.7}}, "formation_energy_from_the_elements_in_mid_gap": {"VASP_eV": -3.68, "dft_eV": -3.67, "difference_as_percent": 0.3}, "search_by_charge": {"+4": "It found no state more than 0.05 eV lower.", "+2": "It found no state more than 0.05 eV lower.", "+1": "It found no state more than 0.05 eV lower.", "0": "It found no state more than 0.05 eV lower."}}, "g0w0": {"method": "Our DFT code ran G₀W₀ from r²SCAN, without spin–orbit coupling, on the host's own cell, with a k-mesh of 3×3×3, and on the defect's closed shells, with the supercell's 72 sites and one k-point. A closed shell's quasiparticle gives the level with the atoms held, and our own code corrects that for the cell's size, taking its charge as a point. VASP's energy of the relaxation that follows is added where an electron leaves, and subtracted where one arrives. A level that takes several electrons at once is the mean of its steps. These levels weren't converged in the cell's size or checked against measurements, and a d or f level can depend strongly on the functional from which G₀W₀ starts.", "host's_gap_eV": 6.73, "levels": {"(+4/+2)": {"r²SCAN's_level_as_percent_of_HSE06's_gap": 33, "G₀W₀'s_level_above_its_valence_band_eV": 2.28, "as_percent_of_its_gap": 34, "steps": [{"from_charge": 4, "to_charge": 3, "G₀W₀'s_level_with_the_atoms_held_eV": 3.75, "r²SCAN's_relaxation_energy_eV": 0.81, "change_in_a_larger_supercell_eV": -0.31}, {"from_charge": 2, "to_charge": 3, "G₀W₀'s_level_with_the_atoms_held_eV": 0.8, "r²SCAN's_relaxation_energy_eV": 1.18, "change_in_a_larger_supercell_eV": -0.06}]}, "(+2/+1)": {"r²SCAN's_level_as_percent_of_HSE06's_gap": 69, "G₀W₀'s_level_above_its_valence_band_eV": 4.3, "as_percent_of_its_gap": 64, "steps": [{"from_charge": 2, "to_charge": 1, "G₀W₀'s_level_with_the_atoms_held_eV": 5.11, "r²SCAN's_relaxation_energy_eV": 0.78, "change_in_a_larger_supercell_eV": -0.03}]}, "(+1/0)": {"r²SCAN's_level_as_percent_of_HSE06's_gap": 69, "G₀W₀'s_level_above_its_valence_band_eV": 4.29, "as_percent_of_its_gap": 64, "steps": [{"from_charge": 0, "to_charge": 1, "G₀W₀'s_level_with_the_atoms_held_eV": 2.56, "r²SCAN's_relaxation_energy_eV": 1.67, "change_in_a_larger_supercell_eV": 0.07}]}}}}, "HSE06": {"method": {"name": "HSE06 supercell at one k-point, with the atoms relaxed from where r²SCAN left them after a search in PBEsol, and from the structures that were supplied afterwards, and corrected for its size, with r²SCAN's changes of energy in a larger supercell of 162 atoms", "program": "Our DFT code, after the semilocal runs in VASP 6.6.1, with our own scripts for the search, the relaxations and the size correction", "known_error": "As it's run here, against 9 measured levels of interstitials (all in Si or Ge), this method was 0.13 eV off on average, or 12% of the gap (28% at worst), where guessing mid-gap is 26% off. Any that it didn't find in the gap (2) count as at its edge. That missed our pass mark, since it lacked over a fifth of the levels. It gave no value for 1 more. The tests of the method as it's run here weren't blind: the calculation, and our rules for which values count, were refined after results on those cases had been seen, though nothing was fitted to them."}, "values": {"host_band_gap_eV": 5.59, "stable_charges": [4, 3, 2, 1, 0], "further_charges_may_be_stable": true, "transition_levels": [{"charges": "+4/+3", "above_valence_band_eV": 1.64, "below_conduction_band_eV": 3.95}, {"charges": "+3/+2", "above_valence_band_eV": 1.98, "below_conduction_band_eV": 3.6}, {"charges": "+2/+1", "above_valence_band_eV": 3.42, "below_conduction_band_eV": 2.16}, {"charges": "+1/0", "above_valence_band_eV": 4.5, "below_conduction_band_eV": 1.08}]}}, "DD-RSH-CAM": {"method": {"name": "DD-RSH-CAM supercell at one k-point, with the atoms relaxed from where r²SCAN left them after a search in PBEsol, and from the structures that were supplied afterwards, and corrected for its size, with r²SCAN's changes of energy in a larger supercell of 162 atoms", "program": "Our DFT code, after the semilocal runs in VASP 6.6.1, with our own scripts for the search, the relaxations and the size correction", "known_error": "As it's run here, against 9 measured levels of interstitials (all in Si or Ge), this method was 0.23 eV off on average, or 20% of the gap (54% at worst), and mostly too high, where guessing mid-gap is 26% off. Any that it didn't find in the gap (2) count as at its edge. That missed our pass mark, since it lacked over a fifth of the levels. It gave no value for 1 more. The tests of the method as it's run here weren't blind: the calculation, and our rules for which values count, were refined after results on those cases had been seen, though nothing was fitted to them."}, "values": {"host_band_gap_eV": 8.38, "stable_charges": [4, 3, 1, 0], "further_charges_may_be_stable": true, "transition_levels": [{"charges": "+4/+3", "above_valence_band_eV": 2.39, "below_conduction_band_eV": 5.98}, {"charges": "+3/+1", "above_valence_band_eV": 4.47, "below_conduction_band_eV": 3.9}, {"charges": "+1/0", "above_valence_band_eV": 7.13, "below_conduction_band_eV": 1.25}]}}}, "formation_energy_from_the_elements_in_mid_gap": {"about": "The guest comes from its element at 0 K, and any atom that it replaces returns to its own, so no compound limits their chemical potentials. The Fermi level is in the middle of HSE06's gap, and each method has its own lowest charge there. The elements have r²SCAN's structures and magnetic orders in each method, but for weak moments and moves worth under 0.05 eV, and any change that r²SCAN found in a larger supercell is added in each. Unless it's noted otherwise, the r²SCAN and rev-vdW-DF2 values are VASP's, shifted by our DFT code's difference from it on single points in r²SCAN. The HSE06 value comes from the same code and supercells as its levels, with no dispersion forces. The rev-vdW-DF2 value comes from single points in VASP on r²SCAN's structures and spins, at each charge within 0.5 eV of the lowest in r²SCAN. HSE06's and rev-vdW-DF2's formation energies haven't been checked against measurements. HSE06's value rests on elemental Ti, and a hybrid is poorly suited to a metal with partly filled d bands.", "r²SCAN": {"program": "VASP, shifted towards our DFT code", "charge": 2, "energy_eV": -3.67}, "HSE06": {"program": "our DFT code", "charge": 2, "energy_eV": -3.33, "by_charge_with_fermi_level_at_valence_band_top_eV": {"+4": -12.54, "+3": -10.9, "+2": -8.92, "+1": -5.49, "0": -0.99}}, "rev-vdW-DF2": {"program": "VASP, shifted towards our DFT code", "charge": 2, "energy_eV": -4.25}, "agreement": {"on_the_sign": "they agree", "spread_eV": 0.92, "spread_as_percent_of_the_mean_size": 25}}, "explaining_quantities": {"about": "These are for the first supercell, and the charges that came out stable, except those whose energy is only an estimate. Each functional relaxes from the last one's structure, and stops once it's predicted to gain under 8 meV more (16 in r²SCAN, after its first step), so distances may be a few hundredths of an Å off its own minimum, or still the last one's. One k-point can split bonds that should be equal, by as much as 6% for a soft centre in a narrow gap, and so a splitting of that size doesn't show a real distortion. A guest's move off its site may be false too. Orbitals are Kohn–Sham ones at the supercell's one k-point, which misses the band edges, and count from that functional's own valence-band top with no correction for the cell's charge, so they aren't transition levels. The nearest atoms needn't all be bonded.", "host_band_edges_on_r²SCAN's_structure_with_the_mean_potentials_aligned": {"r²SCAN": {"valence_band_top_eV": 0.0, "conduction_band_bottom_eV": 4.24}, "HSE06": {"valence_band_top_eV": -0.88, "conduction_band_bottom_eV": 4.61}}, "host_static_permittivity_in_r²SCAN_principal_values": [5.9, 5.9, 6.0], "r²SCAN": {"moments_and_shares": "within VASP's atomic spheres", "by_charge": {"+4": {"nearest_atoms_Å": {"O": [1.76, 1.79, 2.1, 2.17]}, "largest_move_of_a_host_atom_Å": 1.33, "the_cell's_moment_μB": 0, "highest_filled_orbital": {"eV": 0.21, "percent_on_the_guest": 0}, "lowest_empty_orbital": {"eV": 3.37, "percent_on_the_guest": 80}}, "+2": {"nearest_atoms_Å": {"O": [1.74, 1.84, 1.88, 2.05]}, "largest_move_of_a_host_atom_Å": 1.8, "the_cell's_moment_μB": 0, "highest_filled_orbital": {"eV": 1.36, "percent_on_the_guest": 9}, "lowest_empty_orbital": {"eV": 3.86, "percent_on_the_guest": 80}}, "+1": {"nearest_atoms_Å": {"O": [1.78, 1.97, 2.02, 2.07]}, "largest_move_of_a_host_atom_Å": 1.78, "the_cell's_moment_μB": 1, "moment_on_the_guest_μB": 0.87, "highest_filled_orbital": {"eV": 3.83, "percent_on_the_guest": 84}, "lowest_empty_orbital": {"eV": 4.54, "percent_on_the_guest": 2}}, "0": {"nearest_atoms_Å": {"O": [1.77, 1.8, 1.94, 1.98, 2.05]}, "largest_move_of_a_host_atom_Å": 1.87, "the_cell's_moment_μB": 0, "highest_filled_orbital": {"eV": 2.04, "percent_on_the_guest": 0}, "lowest_empty_orbital": {"eV": 4.55, "percent_on_the_guest": 40}}}}, "HSE06": {"moments_and_shares": "Hirshfeld's and Voronoi's, in our DFT code", "by_charge": {"+4": {"nearest_atoms_Å": {"O": [1.73, 1.77, 2.11, 2.19]}, "largest_move_of_a_host_atom_Å": 1.33, "the_cell's_moment_μB": 0, "highest_filled_orbital": {"eV": 0.19, "percent_on_the_guest": 0}, "lowest_empty_orbital": {"eV": 4.89, "percent_on_the_guest": 67}}, "+3": {"nearest_atoms_Å": {"O": [1.76, 2.11, 2.13, 2.18]}, "largest_move_of_a_host_atom_Å": 1.34, "the_cell's_moment_μB": 1, "moment_on_the_guest_μB": 0.9, "highest_filled_orbital": {"eV": 2.52, "percent_on_the_guest": 82}, "lowest_empty_orbital": {"eV": 5.47, "percent_on_the_guest": 3}}, "+2": {"nearest_atoms_Å": {"O": [1.72, 1.82, 1.85, 2.05]}, "largest_move_of_a_host_atom_Å": 1.78, "the_cell's_moment_μB": 0, "highest_filled_orbital": {"eV": 1.61, "percent_on_the_guest": 5}, "lowest_empty_orbital": {"eV": 5.33, "percent_on_the_guest": 70}}, "+1": {"nearest_atoms_Å": {"O": [1.76, 1.97, 2.0, 2.07]}, "largest_move_of_a_host_atom_Å": 1.75, "the_cell's_moment_μB": 1, "moment_on_the_guest_μB": 0.88, "highest_filled_orbital": {"eV": 3.51, "percent_on_the_guest": 64}, "lowest_empty_orbital": {"eV": 6.08, "percent_on_the_guest": 1}}, "0": {"nearest_atoms_Å": {"O": [1.75, 1.76, 1.93, 2.0, 2.04]}, "largest_move_of_a_host_atom_Å": 1.84, "the_cell's_moment_μB": 0, "highest_filled_orbital": {"eV": 2.4, "percent_on_the_guest": 0}, "lowest_empty_orbital": {"eV": 6.07, "percent_on_the_guest": 34}}}}, "DD-RSH-CAM": {"moments_and_shares": "Hirshfeld's and Voronoi's, in our DFT code", "by_charge": {"+4": {"nearest_atoms_Å": {"O": [1.71, 1.75, 2.09, 2.17]}, "largest_move_of_a_host_atom_Å": 1.38, "the_cell's_moment_μB": 0, "highest_filled_orbital": {"eV": 0.22, "percent_on_the_guest": 0}, "lowest_empty_orbital": {"eV": 7.67, "percent_on_the_guest": 63}}, "+3": {"nearest_atoms_Å": {"O": [1.75, 2.11, 2.13, 2.18]}, "largest_move_of_a_host_atom_Å": 1.41, "the_cell's_moment_μB": 1, "moment_on_the_guest_μB": 0.92, "highest_filled_orbital": {"eV": 1.65, "percent_on_the_guest": 81}, "lowest_empty_orbital": {"eV": 8.25, "percent_on_the_guest": 3}}, "+1": {"nearest_atoms_Å": {"O": [1.76, 1.98, 1.99, 2.08]}, "largest_move_of_a_host_atom_Å": 1.71, "the_cell's_moment_μB": 1, "moment_on_the_guest_μB": 0.91, "highest_filled_orbital": {"eV": 3.46, "percent_on_the_guest": 15}, "lowest_empty_orbital": {"eV": 8.88, "percent_on_the_guest": 2}}, "0": {"nearest_atoms_Å": {"O": [1.74, 1.74, 1.91, 2.01, 2.02]}, "largest_move_of_a_host_atom_Å": 1.8, "the_cell's_moment_μB": 0, "highest_filled_orbital": {"eV": 3.16, "percent_on_the_guest": 0}, "lowest_empty_orbital": {"eV": 8.89, "percent_on_the_guest": 32}}}}}, "structure": {"host": {"relaxed_in": "r²SCAN", "relaxed_by": "our DFT code", "cell": {"a": 4.988, "c": 5.674}, "sites": [["Ge", "3a", 0.4511, 0, "1/3"], ["O", "6c", 0.093, 0.6968, 0.4232]], "starting_structure": "a measured one from the Crystallography Open Database"}, "defect_in_r²SCAN": {"supercell_vectors_Å": [[-4.988, -8.639, 0.0], [-9.975, 0.0, 0.0], [0.0, 0.0, -11.349]], "the_16_nearest_atoms_from_the_guest_by_charge_Å": {"+4": [["O", -1.43, -0.83, 0.59], ["O", 0.89, 0.18, 1.55], ["O", -1.02, 1.8, -0.39], ["O", 1.83, 0.42, -1.09], ["O", 1.19, -1.9, -0.35], ["O", -0.64, -1.05, -1.99], ["Ge", 2.75, -1.05, -0.62], ["Ge", 0.16, -2.63, -1.68], ["Ge", 0.1, 0.05, 3.14], ["Ge", -3.18, -0.74, 0.27], ["Ge", -2.4, 1.65, -1.67], ["O", -1.13, 1.27, 3.0], ["Ge", -0.58, 3.46, 0.29], ["O", 1.12, 3.29, 0.68], ["O", -3.44, 0.38, -1.08], ["O", -1.42, 1.33, -3.09]], "+2": [["O", 0.74, 0.39, 1.53], ["O", -0.56, 1.67, -0.52], ["O", -1.81, -0.43, 0.24], ["O", 1.45, 0.23, -1.43], ["O", 1.15, -1.92, -0.17], ["Ge", 2.59, -1.1, -0.92], ["Ge", -2.57, 1.65, 0.43], ["O", -1.54, -1.41, -2.29], ["Ge", -2.81, -1.15, -1.1], ["Ge", 0.13, 3.25, -0.95], ["O", -1.98, 1.76, 2.18], ["Ge", 1.45, 1.26, 2.92], ["Ge", 1.58, 1.33, -2.89], ["O", 3.6, -0.67, 0.43], ["Ge", 1.37, -3.27, 1.06], ["O", 0.62, -2.68, 2.52]], "+1": [["O", 0.78, 0.36, 1.56], ["O", -0.69, 1.78, -0.49], ["O", -1.99, -0.29, 0.18], ["O", 1.42, 0.26, -1.48], ["O", 1.14, -1.99, -0.26], ["Ge", 2.52, -1.08, -0.98], ["Ge", -2.54, 1.69, 0.28], ["O", -1.62, -1.38, -2.32], ["Ge", -2.9, -1.07, -1.13], ["O", -2.01, 1.79, 2.08], ["Ge", 0.07, 3.29, -0.96], ["Ge", 1.43, 1.29, 2.89], ["Ge", 1.55, 1.38, -2.91], ["O", 3.53, -0.65, 0.39], ["Ge", 1.33, -3.27, 1.02], ["O", 0.6, -2.66, 2.49]], "0": [["O", 0.0, -0.92, 1.51], ["O", -1.63, 0.77, 0.02], ["O", 0.87, 1.73, 0.11], ["O", 1.82, -0.46, -0.61], ["O", -0.69, -1.34, -1.4], ["Ge", 2.85, 1.14, 0.17], ["O", -0.33, 1.99, -2.42], ["Ge", -2.56, -1.6, -0.9], ["Ge", 0.56, 2.92, -1.19], ["O", 2.62, 0.66, 1.97], ["Ge", -3.28, 0.23, 0.7], ["Ge", 0.2, -2.06, -2.8], ["Ge", 0.39, -2.03, 2.82], ["Ge", 2.75, -1.88, -1.08], ["O", -2.35, -2.89, 0.34], ["O", -2.8, 0.63, 2.41]]}}}, "notes": {"on all the methods": ["Charges from +4 to 0 were calculated, in a supercell of 72 atoms whose images lie 10.0 Å apart. There, at one mean-value k-point, away from Γ, VASP relaxed 97 defect structures with PBEsol, and then, with r²SCAN, the best at each charge that the defect held. A relaxation stops, often at its first step in the second functional, once it is predicted to gain under 4 meV more in the first or 8 meV in the second (16 after its first step), and that gain is counted. One that runs out of steps may have up to 50 meV left. The size correction (after Kumagai and Oba) uses a static permittivity of 5.9 to 6.0 by axis. Of the structures in PBEsol, 60 began from random places, at charges of +4, +3, +2, +1 and 0, and one of these came to no usable end. Where PBEsol left other forms near the best there, the lowest few were relaxed in r²SCAN too. Last, three in PBEsol began from the best structure of a nearby charge. That stage, with its finds carried to nearby charges, lowered the first supercell's own state by 1.23 eV at +2 and 0.71 eV at +1. Since the first supercell's size can decide between close structures, one more of them, at a charge of +4, was relaxed in r²SCAN in a larger one too. No clearly lower state came of that. After all that, one more structure was supplied, since other runs of ours suggested a lower state or a further stable charge. At +4 there was one that we had reached by relaxations, at this charge or others, from a structure that a separate search of ours by DFT had found for the same defect in another supercell. That one was relaxed in r²SCAN in the first supercell and, if it was sound there, in the larger one, which decides. That lowered r²SCAN's own state by 0.40 eV at +4. Each form that we had reached so was also tried in PBEsol at any nearby charge where it seemed promising, and only the best were supplied.", "But for what was supplied, only its likeliest places and some random ones were calculated, so a lower one may have been missed.", "A guest that takes a host atom's site, and leaves that atom between the others, can count as this defect too, but the search often misses such forms. The values aren't compared with those of the two as separate defects, which may cost less.", "Only the nearest neighbours are listed, so longer bonds may be left out.", "Every value leaves out spin–orbit coupling, which in r²SCAN hardly changes the host's gap.", "The host was relaxed with its symmetry kept. On a coarser k-mesh that both codes took, VASP's gap with the supercell's PAW files differs from our DFT code's in HSE06 by −0.032 eV (−0.6%), and in DD-RSH-CAM by −0.039 eV (−0.5%).", "DD-RSH-CAM's share of exact exchange comes from the electronic permittivity in r²SCAN, and wasn't made self-consistent. Fitted to the screening in the random-phase approximation on r²SCAN's bands, its inverse range is 1.37 Å⁻¹.", "The search can still miss a lower structure. In 91 settled defects of a random sample, twelve further random starting structures at each charge that they held lowered the least energy at some Fermi level by over 0.1 eV in 11, in r²SCAN's first supercell. The median of those falls was 0.4 eV (17% of the gap), and the largest 1.9 eV. Counting unstable charges too, 27 of 424 states fell by over 0.1 eV. This record's values include no such further random structures.", "To scale any error here, 0.1 eV is 1.8% of this crystal's gap in HSE06. The tests and other runs of ours that the methods' notes cite mostly used earlier builds of the programs."], "on r²SCAN": ["In r²SCAN the two codes differ on the level (+1/0) by 0.20 eV, or 4% of the gap.", "Aligned by the mean electrostatic potential, HSE06's valence-band top lies 0.88 eV below r²SCAN's, and its conduction-band bottom 0.37 eV above r²SCAN's, whose gap is 4.24 eV with the supercell's settings. Unless it is said below, a deep level stays put while those edges move, so its depth changes by that edge's shift.", "With r²SCAN, VASP also relaxed the states that are stable or nearly so in a larger supercell, of 162 atoms whose images lie 14.3 Å apart, and corrected them likewise. That changed their energies by +0.39 eV at +4, +0.08 eV at +3, +0.02 eV at +2, −0.01 eV at +1 and +0.06 eV at 0. The results include those changes, while the structures and the relaxation that follows a capture are the first cell's. Any other charge takes the change of the nearest one that was repeated. Counting from the valence-band top, the first cell alone gave (+4/+2) at 1.98 eV; (+2/0) at 3.79 eV. A still larger cell might move (+4/+2) by up to as much again, either way.", "The level (+4/+2) takes more than one electron at once (negative U), and there the charge +3 lies 0.30 eV higher.", "At a charge of +4, it has 3 O at 1.76 to 2.10 Å, and 2 Ge atoms have moved 1.3 Å away from it. At a charge of +2, it has 4 O at 1.74 to 2.05 Å, and one Ge atom has moved 1.8 Å away from it. At a charge of +1, with one unpaired electron and 91% of the atoms' spin on one Ti, it has 4 O at 1.78 to 2.07 Å, and one Ge atom has moved 1.8 Å away from it. At a charge of 0, it has 5 O at 1.77 to 2.05 Å, and one Ge atom has moved 1.9 Å away from it.", "From its element at 0 K, whatever else that would form, it costs 4.72 eV less.", "At a charge of +4 the defect can capture an electron from the conduction-band bottom, which frees 3.39 eV. Its luminescence isn't settled, since in one parabola the forces would account for under half of the relaxation within the cell (as where a bond forms or breaks, or more rarely where one k-point sets the two states' unlike orientations apart in energy). The atoms then move, by 22.3 amu^½ Å in mass-weighted distance. Any error in HSE06's gap passes into these energies. So this capture's relaxation may include a step from one well to another, which one pair of parabolas doesn't describe, and no phonon energy, Huang–Rhys factor, barrier or width is given. This capture is at the level (+4/+3), 2.10 eV above the valence-band top and 3.39 eV below the conduction-band bottom. That isn't among the levels above, since the state at a charge of +3 misses being stable by 0.30 eV where it comes nearest. In that state, with one unpaired electron and 92% of the atoms' spin on one Ti, it has 3 O at 1.78 to 2.16 Å, and one Ge atom has moved 1.3 Å away from it.", "Where Ti has a partly filled d or f shell, its levels are less sure, since r²SCAN misplaces such a shell. No run was made at a negative charge, since the search stops where PBEsol shows no level of the defect's own for more electrons, so such a state isn't ruled out.", "O₂ is taken as no richer than at 1000 K and 1 bar, and all else is at 0 K. With the Fermi level less than 2.22 eV above the valence-band top its energy is below zero, so it would form until it had pushed the Fermi level back.", "The size correction reaches 4.8 eV in the first supercell, so the energy at a charge of +4 and +3 is less sure. The charge +1 is stable by only 0.01 eV, which is within this method's error, so it may not be stable at all. HSE06 often makes so wide a gap too narrow, by a few tenths of an eV or, in the widest, by over 2 eV, so levels may lie further from one edge or both than is given, and one just inside the true gap may be missed. The edges' error also passes into the formation energies of charged states, and of those with a shallow or localised carrier.", "The chemical potentials rest on energies at 0 K in r²SCAN, by our DFT code, of the elements, the host and any competing phases, each relaxed within its symmetry and searched for lower magnetic states in small cells. Those phases were picked from lists of known and predicted crystals by earlier calculations and learned potentials' estimates, so one may have been missed. Unmeasured cells that seem to be only the host with a little of the guest weren't counted."], "on HSE06": ["Our DFT code then relaxed the perfect cell and six of the defect's structures in HSE06, on the same lattice. The perfect cell's atoms moved by up to 0.06 Å, which gained 0.86 eV, and the defect's structures were given the same moves beforehand. The valence-band top and the gap of 5.58 eV are HSE06's by our DFT code for the crystal's own cell, whose atoms were relaxed likewise, but on a k-mesh and with its symmetry kept. That widened the gap by 0.10 eV.", "At each structure's end our DFT code searched for a lower electronic state, with the net spin free. The atoms were held in that search, so it can miss a state that is lower only once they have moved. For the states that count it found none more than 0.03 eV lower.", "Last, this hybrid relaxed the defect straight from each supplied structure. At +4 that gave the state that counts, whose gain on relaxing is from there.", "With r²SCAN, VASP also relaxed the states that are stable or nearly so in a larger supercell, of 162 atoms whose images lie 14.3 Å apart, and corrected them likewise. That changed their energies by +0.39 eV at +4, +0.08 eV at +3, +0.02 eV at +2, −0.01 eV at +1 and +0.06 eV at 0. HSE06 wasn't run in that cell, and its energies at those charges are given the same changes. A still larger cell might move a level by up to as much again, either way. Any other charge takes the change of the nearest one that was repeated.", "No negative state was found to be stable in the gap.", "Counting from the valence-band top, the study from r²SCAN's energies, in HSE06's gap of 5.49 eV on r²SCAN's structure, has (+4/+2) at 1.80 eV; (+2/+1) at 3.81 eV; (+1/0) at 3.81 eV.", "At a charge of +4, it has 2 O at 1.73 to 1.77 Å, and 2 Ge atoms have moved 1.3 Å away from it. At a charge of +3, with one unpaired electron and 88% of the atoms' spin on one Ti, it has 3 O at 1.76 to 2.13 Å, and one Ge atom has moved 1.3 Å away from it. At a charge of +2, it has 4 O at 1.72 to 2.05 Å, and one Ge atom has moved 1.8 Å away from it. At a charge of +1, with one unpaired electron and 86% of the atoms' spin on one Ti, it has 4 O at 1.76 to 2.07 Å, and one Ge atom has moved 1.8 Å away from it. At a charge of 0, it has 5 O at 1.75 to 2.04 Å, and one Ge atom has moved 1.8 Å away from it.", "The defect's own relaxation in HSE06 gained 0.24 eV at +4, 0.16 eV at +3, 0.11 eV at +2, 0.10 eV at +1 and 0.14 eV at 0.", "Of that relaxation, 0.37 eV is the correction for the cell's size, mostly for the ions' polarisation beyond it. The motion and its forces are only those within the cell. By the forces that set off that motion, the phonons' mean energy is 81 meV, and so the Huang–Rhys factor is 14. That makes the band 0.70 eV wide at half its height in the cold, and 0.74 eV at 300 K. The two states' parabolas cross 1.2 eV up, which is the classical barrier to capture without light. Any error in HSE06's gap passes into these energies. Stiff modes rule the phonons' mean energy, so the Huang–Rhys factor is a lower bound. This isn't the light of a transition within Ti's own d or f shells, which wasn't calculated. This hybrid's light, as it's calculated here, wasn't checked against measurement.", "Where Ti has a partly filled d or f shell, its levels are less sure, since its starting structures and spins come mostly from semilocal functionals, and a hybrid too can misplace such a shell. No run was made at a negative charge, since the search stops where PBEsol shows no level of the defect's own for more electrons, so such a state isn't ruled out.", "HSE06 often makes so wide a gap too narrow, by a few tenths of an eV or, in the widest, by over 2 eV, so levels may lie further from one edge or both than is given, and one just inside the true gap may be missed."], "on DD-RSH-CAM": ["Our DFT code then relaxed the perfect cell and six of the defect's structures in DD-RSH-CAM, on the same lattice. The perfect cell's atoms moved by up to 0.12 Å, which gained 3.44 eV, and the defect's structures were given the same moves beforehand. The valence-band top and the gap of 8.38 eV are DD-RSH-CAM's by our DFT code for the crystal's own cell, whose atoms were relaxed likewise, but on a k-mesh and with its symmetry kept. That widened the gap by 0.43 eV. DD-RSH-CAM's share of exact exchange falls from 100% at short range to 34% at long range, which is the inverse of the crystal's electronic permittivity, and is half way between at 0.3 Å.", "At each structure's end our DFT code searched for a lower electronic state, with the net spin free. The atoms were held in that search, so it can miss a state that is lower only once they have moved. For the states that count it found none more than 0.03 eV lower.", "Last, this hybrid relaxed the defect straight from each supplied structure. At +4 that gave the state that counts, whose gain on relaxing is from there.", "With r²SCAN, VASP also relaxed the states that are stable or nearly so in a larger supercell, of 162 atoms whose images lie 14.3 Å apart, and corrected them likewise. That changed their energies by +0.39 eV at +4, +0.08 eV at +3, +0.02 eV at +2, −0.01 eV at +1 and +0.06 eV at 0. DD-RSH-CAM wasn't run in that cell, and its energies at those charges are given the same changes. A still larger cell might move a level by up to as much again, either way. Any other charge takes the change of the nearest one that was repeated.", "As the Fermi level rises through the gap, the defect's charge goes from +4 to +3, then +1, then 0. (+4/+3) lies 2.39 eV above the valence-band top and 5.98 eV below the conduction-band bottom. (+3/+1) lies 4.47 eV above the valence-band top and 3.90 eV below the conduction-band bottom. It takes more than one electron at once (negative U), and there the charge +2 lies 0.11 eV higher. (+1/0) lies 7.13 eV above the valence-band top and 1.25 eV below the conduction-band bottom. No negative state was found to be stable in the gap.", "Counting from the valence-band top, the study from r²SCAN's energies, in HSE06's gap of 5.5 eV, has (+4/+2) at 1.80 eV; (+2/+1) at 3.81 eV; (+1/0) at 3.81 eV. That puts (+4/+2) 3.69 eV, (+2/+1) 1.68 eV and (+1/0) 1.67 eV below HSE06's conduction-band bottom.", "At a charge of +4, it has 2 O at 1.71 to 1.75 Å, and 2 Ge atoms have moved 1.4 Å away from it. At a charge of +3, with one unpaired electron and 89% of the atoms' spin on one Ti, it has 3 O at 1.75 to 2.13 Å, and one Ge atom has moved 1.4 Å away from it. At a charge of +1, with one unpaired electron and 88% of the atoms' spin on one Ti, it has 4 O at 1.76 to 2.08 Å, and one Ge atom has moved 1.7 Å away from it. At a charge of 0, it has 5 O at 1.74 to 2.02 Å, and one Ge atom has moved 1.8 Å away from it.", "The defect's own relaxation in DD-RSH-CAM gained 0.99 eV at +4, 0.58 eV at +3, 0.43 eV at +2, 0.35 eV at +1 and 0.50 eV at 0.", "The following capture's numbers are only for information, and aren't settled, since one of its two states isn't counted as stable. At a charge of +1 the defect can capture a hole from the valence-band top, which frees 4.36 eV. The atoms then move, by 3.3 amu^½ Å in mass-weighted distance, and give 1.35 eV to phonons, so the emission peaks at 3.01 eV. Of that relaxation, 0.38 eV is the correction for the cell's size, mostly for the ions' polarisation beyond it. The motion and its forces are only those within the cell. By the forces that set off that motion, the phonons' mean energy is 85 meV, and so the Huang–Rhys factor is 16. That makes the band 0.80 eV wide at half its height in the cold, and 0.83 eV at 300 K. The two states' parabolas cross 1.7 eV up, which is the classical barrier to capture without light. Any error in DD-RSH-CAM's gap passes into these energies. This capture is at the level (+2/+1), 4.36 eV above the valence-band top and 4.02 eV below the conduction-band bottom. That isn't among the levels above, since the state at a charge of +2 misses being stable by 0.11 eV where it comes nearest. In that state, it has 4 O at 1.70 to 2.03 Å, and one Ge atom has moved 1.7 Å away from it.", "Where Ti has a partly filled d or f shell, its levels are less sure, since its starting structures and spins come mostly from semilocal functionals, and a hybrid too can misplace such a shell. No run was made at a negative charge, since the search stops where PBEsol shows no level of the defect's own for more electrons, so such a state isn't ruled out.", "In our tests on oxides of Zn, Cd or main-group metals, DD-RSH-CAM's gap was usually wider than the measured one, in nine of them by 0.7 eV on average. So this gap may be too wide, and levels may lie nearer one edge or both than is given."]}, "run_times": ["HSE06 single point, with a search for lower states, in our DFT code, 2 runs (72 to 73 atoms): 205 to 232 s each on 8 vCPUs (AMD EPYC, Intel Xeon).", "HSE06 relaxation, with a search for lower states, in our DFT code, 6 runs (72 to 73 atoms): 194 to 1,095 s each on 8 vCPUs (AMD EPYC, Intel Xeon).", "HSE06 band edges of the host in our DFT code (9 atoms): 13 s on 16 vCPUs (AMD EPYC).", "HSE06 relaxation of the host's own cell in our DFT code (9 atoms): 27 s on 8 vCPUs (AMD EPYC).", "HSE06 band edges of the host in our DFT code (9 atoms): 71 s on 8 vCPUs (Intel Xeon).", "DD-RSH-CAM single point, with a search for lower states, in our DFT code, 2 runs (72 to 73 atoms): 363 to 411 s each on 8 vCPUs (AMD EPYC, Intel Xeon).", "DD-RSH-CAM relaxation, with a search for lower states, in our DFT code, 6 runs (72 to 73 atoms): 320 to 5,156 s each on 8 vCPUs (AMD EPYC, Intel Xeon).", "DD-RSH-CAM band edges of the host in our DFT code (9 atoms): 24 s on 16 vCPUs (AMD EPYC).", "DD-RSH-CAM relaxation of the host's own cell in our DFT code (9 atoms): 123 s on 8 vCPUs (Intel Xeon).", "DD-RSH-CAM band edges of the host in our DFT code (9 atoms): 52 s on 8 vCPUs (Intel Xeon).", "HSE06 relaxation, with a search for lower states, in our DFT code (73 atoms): 16 s on one H100.", "DD-RSH-CAM relaxation, with a search for lower states, in our DFT code, 2 runs (72 to 73 atoms): 22 to 30 s each on one H100.", "HSE06 single point of a reference in our DFT code (2 atoms): 37 s on 8 vCPUs (AMD EPYC).", "r²SCAN single point, with a search for lower states, in our DFT code, 5 runs (72 to 73 atoms): 39 to 153 s each on 8 vCPUs (AMD EPYC, AMD EPYC 9755, Intel Xeon).", "r²SCAN single point of a reference in our DFT code (2 atoms): 6 s on 8 vCPUs (AMD EPYC).", "G₀W₀ of the host in our DFT code (9 atoms): 6 s on 16 vCPUs (AMD EPYC).", "G₀W₀ of a doped supercell in our DFT code, 3 runs (73 atoms): 45 to 319 s each on 16 vCPUs (AMD EPYC, Intel Xeon)."]}